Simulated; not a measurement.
{"formula": "Rb2Pu2ZrSe6", "space_group": "C2/m", "property": "electric field gradients and quadrupole couplings", "method": {"name": "r²SCAN+rVV10", "program": "dft", "known_error": "In our tests on 74 crystals, none a known magnet or with a U, 83 quadrupole couplings lay typically 10% from the measured ones, but small ones can be far off, and in four salts with nearly degenerate d orbitals Fe's Mössbauer splittings were mostly 1.6 to 3 times too large."}, "notes": ["The gradients are for atoms at rest. Vzz is the tensor's principal value of largest size. A coupling is the size of eQVzz/h, for the isotope's tabulated quadrupole moment Q (Stone, IAEA, INDC(NDS)-0833, 2021). A site's number counts its element's sites in the structure's order.", "Spin–orbit coupling is left out, which can move the gradients at and beside Pu. In our tests it moved some heavy elements' by next to nothing, and Bi's in Bi₂Se₃ by over half.", "The gradients are those of the magnetic state, whose order, uneven filling of the orbitals or slight distortion can give a site a gradient or an asymmetry that the structure's symmetry forbids. Where it makes a site's atoms differ, the largest is given. An NQR line leaves out the hyperfine field of that order, which would split it.", "The remaining notes are on the crystal's structure and ground state.", "A partly filled 5f shell has several states in r²SCAN, and a calculation can end in one that is up to 0.1 eV per atom above the lowest, with another gap and another ranking of the magnetic orders.", "r²SCAN puts the filled 5f levels of plutonium too high and the empty ones too low, so the real gap may be much wider than r²SCAN's.", "r²SCAN+rVV10 can choose the wrong magnetic order, or give one to a crystal that really has none."], "caution": "The crystal's structure or ground state is in some doubt; see the notes after the results.", "structure": {"cell": {"a": 7.24, "b": 12.308, "c": 8.371, "beta": 107.17}, "sites": [["Rb", "4g", 0, 0.1716, 0], ["Pu", "4h", 0, 0.3332, 0.5], ["Zr", "2c", 0, 0, 0.5], ["Se", "4i", 0.2451, 0, 0.3078], ["Se", "8j", 0.2244, 0.1561, 0.694]], "relaxed_in": "r²SCAN+rVV10", "starting_structure": "a calculated one from the Alexandria database"}, "values": {"sites": {"Rb": {"Vzz_1e21_V_per_m2": -4.45, "asymmetry": 0.17, "Vzz_axis": "at 45° to its shortest bond (to Se)", "isotope": "87Rb", "quadrupole_coupling_size_MHz": 14.4, "highest_NQR_line_MHz": 7.22}, "Pu": {"Vzz_1e21_V_per_m2": null}, "Zr": {"Vzz_1e21_V_per_m2": 0.77, "asymmetry": 0.35, "isotope": "91Zr", "quadrupole_coupling_size_MHz": 3.29, "highest_NQR_line_MHz": 0.963}, "Se1": {"Vzz_1e21_V_per_m2": 2.55, "asymmetry": 0.38}, "Se2": {"Vzz_1e21_V_per_m2": 3.77, "asymmetry": 0.58}}}, "ground_state": {"method": "r²SCAN+rVV10", "program": "dft", "energy_above_hull_meV_per_atom": 5, "magnetic_order": "ferromagnetic", "kind_of_order_is_decided_in_this_method": false}, "notes_on_the_results": {"notes": ["In 10²¹ V/m², Vzz comes out as +14.3 (asymmetry 0.19) at Pu. That isn't given as a value, since the f shell may be partly filled, and this calculation can't be relied on for which of its orbitals are filled.", "The remaining notes are on the crystal's structure and ground state.", "The ground state's moments on plutonium are the spins alone, without the orbital moments that spin–orbit coupling brings. The real moments on plutonium, and their order, may be quite different, or they may vanish.", "The magnetic order is undecided, since the lowest states are too close to rank with confidence."]}, "run_times": {"this_property": ["r²SCAN+rVV10 single point with electric field gradients (11 atoms, 144 k-points, spin-polarised): 1.7 min on 16 vCPUs (Intel Xeon)."]}}